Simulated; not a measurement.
{"formula": "Li4PuO5", "space_group": "I4/m", "property": "magnetic ground state among collinear orders", "method": {"name": "r²SCAN+U (U = 1 eV on Pu)", "program": "dft", "known_error": "Our tests don't give its error for the magnetic order of a compound of Np or Pu, and it can choose the wrong order, or give one to a crystal that really has none."}, "notes": ["The moments are spins alone, and a site's is that within a sphere whose radius is about 0.4 of its atom's shortest bond.", "A label such as O2 counts that element's sites, in the structure's order.", "The values with spin–orbit coupling rest on a further run, with no atom moved and the spins started along c. All the others leave it out. A small change in an actinide's spin doesn't show that the coupling matters little.", "The moments on plutonium are the spins alone, without the orbital moment, which opposes the spin and is usually as large or larger. The real moments on plutonium, and their order, may be quite different, or they may vanish.", "With spin–orbit coupling a gap in r²SCAN+U is usually too narrow, so it needn't be nearer the real one than the gap without."], "caution": "Some of these results are doubtful; see the notes after them.", "values": {"magnetic_order": "antiferromagnetic", "kind_of_order_is_decided_in_this_method": true, "net_moment_μB_per_formula_unit": 0.0, "site_moments_μB": {"Pu": [2.0, -2.0], "O2": [0.1, -0.1]}, "with_spin_orbit": {"sizes_of_spin_moments_μB": {"Pu": 1.79}}, "without_it_on_the_same_k_points": {"sizes_of_spin_moments_μB": {"Pu": 2.0}}, "list_of_orders": [{"order": "the ground state's order (spins opposed in all of the Pu–Pu pairs at 4.45 Å, half at 5.16 Å, half at 5.20 Å and half at 6.62 Å)", "energy_meV_per_magnetic_atom": -4.7}, {"order": "spins opposed in all of the Pu–Pu pairs at 4.45 Å, half at 5.16 Å, half at 5.20 Å and all at 6.62 Å", "energy_meV_per_magnetic_atom": -4.6}, {"order": "spins opposed in none of the Pu–Pu pairs at 4.45 Å, none at 5.16 Å, all at 5.20 Å and all at 6.62 Å", "energy_meV_per_magnetic_atom": -0.2}, {"order": "parallel spins", "energy_meV_per_magnetic_atom": 0}]}, "structure": {"cell": {"a": 6.62, "c": 4.446}, "sites": [["Li", "8h", 0.1925, 0.4134, 0], ["Pu", "2a", 0, 0, 0], ["O", "2b", 0, 0, 0.5], ["O", "8h", 0.0875, 0.7131, 0]], "relaxed_in": "r²SCAN+U (U = 1 eV on Pu)", "starting_structure": "a calculated one from the Alexandria database"}, "ground_state": {"method": "r²SCAN+U", "program": "dft", "energy_above_hull_meV_per_atom": 0}, "notes_on_the_results": {"notes": ["By their coarse meshes of k-points, the list's energies can be several meV off.", "Spins are opposed in all of the Pu–Pu pairs at 4.45 Å and in half at 5.18 Å. The spins form alternating (101) layers, 3.7 Å apart. The pairs that O bridges at over 140° are Pu–O–Pu at 4.45 Å (180°), all opposed.", "This is the lowest state found from eight collinear starts. The list's distances and energies, per Pu, are from rougher runs with fewer k-points, on the structure relaxed from parallel spins. With the full k-points, and relaxed only where that promised a gain, this state lies 4.7 meV per Pu below parallel spins. Relaxing this order promised next to no gain, so its structure is the one to which the parallel start relaxed. The list leaves out further states, from +1.0 up.", "An order of the f orbitals strains the crystal by up to 0.4% and shifts atoms by up to 0.02 Å, which is averaged out in the structure that is given.", "The electrons with a U may settle in several states, and this is the lowest that a search found in this cell. The orbitals with a U have less symmetry than the starting structure, and the atoms were free to follow. A run that starts from free atoms' orbitals, with high parallel spins, ends instead in a metal. That lies 28 meV per atom above the lowest state that a search of the orbitals finds, with both on a starting guess that a learned potential had relaxed and DFT hadn't."]}}